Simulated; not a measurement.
{"formula": "PdF4", "space_group": "Fdd2", "property": "spin–orbit splittings at the band edges", "method": {"name": "r²SCAN with spin–orbit coupling", "program": "dft", "known_error": "In our tests on 11 semiconductors with no atom heavier than tellurium, r²SCAN's split-off energies were typically 5% under the measured ones (in Carrier and Wei, arXiv:cond-mat/0403409), while its gaps are usually too narrow, and its spin splittings have had only one test against measurement (Sakano et al., arXiv:1205.3005)."}, "notes": ["The bands, and so the gap, were made self-consistent with spin–orbit coupling, with no atom moved.", "Coordinates of k are in the reciprocal axes of the conventional cell.", "The remaining notes are on the crystal's structure and ground state.", "In our tests on compounds of Rh, Ir, Pd, Pt or Au with oxygen or a halogen, the gap in r²SCAN was typically 30 to 50% narrower than HSE06's, which may itself be too wide."], "values": {"r²SCAN_gap_without_the_coupling_eV": 1.29, "r²SCAN_gap_with_the_coupling_eV": 1.29, "valence_top_at": "near k = (0.02, 0.03, 0.01)", "conduction_bottom_at": "near k = (0.17, 0.33, 0)", "valence_spin_splitting_meV": 2, "valence_spin_splitting_coefficient_α_eV_Å": "under 0.05", "conduction_spin_splitting_meV": 10}, "structure": {"cell": {"a": 9.159, "b": 9.426, "c": 5.793}, "sites": [["Pd", "8a", 0, 0, 0], ["F", "16b", 0.1132, 0.0894, 0.7807], ["F", "16b", 0.1144, 0.0915, 0.2589]], "relaxed_in": "r²SCAN", "starting_structure": "a calculated one from the Materials Project"}, "ground_state": {"method": "r²SCAN", "program": "dft", "energy_above_hull_meV_per_atom": 0, "magnetic_order": "none"}, "notes_on_the_results": {"notes": ["Without the coupling, neither edge is a threefold level that lies clear of the other bands, so no split-off energy is given.", "Spins at the valence edge: the band's two branches lie 2.0 meV apart. The edge lies 0.026 Å⁻¹ from Γ, where time reversal makes them meet, and under 1 meV higher than the band there. Near Γ they have no splitting that is linear in k, or one with a coefficient under 0.05 eV Å. The fit gives about 0.042, which is too small to be resolved here.", "Spins at the conduction edge: the band's two branches lie 10.0 meV apart. The edge is a valley away from the k-points at which time reversal makes them meet, so it has no linear coefficient. Of such points the band comes nearest to the edge at Γ, 26 meV higher, near which its branches part by 2αk, with α of 0.06 eV Å along [1 0 0], under 0.05 along [0 1 0], and next to nothing at right angles to both.", "The remaining notes are on the crystal's structure and ground state.", "The crystal's relaxation began in space group Cc with 10 atoms in the primitive cell, and ended within 0.03 Å of the higher symmetry of space group Fdd2."]}, "run_times": {"this_property": ["r²SCAN+SOC single point with band energies (10 atoms, 72 k-points, with a search for the band edges over many further k-points): 28 s on 16 vCPUs (AMD EPYC)."]}}